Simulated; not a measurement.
{"formula": "La2CoInGa", "space_group": "P4/mmm", "property": "magnetic ground state among collinear orders", "method": {"name": "r²SCAN", "program": "dft", "known_error": "On metals of V to Ni other than oxides and halides in our tests, it told rightly whether a magnet has a net moment or is an antiferromagnet in 82 of 96, made strong magnets' net moments 14% too large on average, and gave moments to 13 of 22 that have no magnetic order. Its competing phases and elements may have used any of our builds. Put on one zero, their energies agreed within 0.13 meV per atom in nine of ten, but about one magnetic run in fifty ended in another state."}, "notes": ["r²SCAN puts the magnetic metals Cr, Fe and Co too low in energy beside many of their compounds, so one that has been made can seem unstable, most of all where that element is among its competing phases."], "structure": {"cell": {"a": 5.246, "c": 4.67}, "sites": [["La", "2e", 0, 0.5, 0.5], ["Co", "1b", 0, 0, 0.5], ["In", "1c", 0.5, 0.5, 0], ["Ga", "1a", 0, 0, 0]], "relaxed_in": "r²SCAN", "starting_structure": "a calculated one from the Alexandria database"}, "values": {"magnetic_order": "none", "kind_of_order_is_decided_in_this_method": true, "net_moment_μB_per_formula_unit": 0.0}, "ground_state": {"method": "r²SCAN", "program": "dft", "energy_above_hull_meV_per_atom": 134}, "notes_on_the_results": {"notes": ["No lower state came from starting with parallel or opposed spins."]}}